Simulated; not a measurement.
{"film": "hydrogenated amorphous silicon carbonitride (SiCN:H) with 21% H", "guest": "Hf", "charge": "0", "method": "Plane-wave PAW DFT in our DFT code, at Γ, in fixed periodic cells with one added atom of the guest. Many starts were proposed by a learned potential, and r²SCAN found every structure here, with a cutoff of 330 eV, coarse grids and a held total spin. Energies are single points at those structures, with a free spin and the program's search for lower electronic states, in r²SCAN, r²SCAN+rVV10 and PBEsol at 570 eV, and in HSE06 and DD-PBE0 at 510 eV. (The cutoffs are smooth, and the program's warnings quote their upper ends, 10% higher.) Another method may prefer another site, spin or path than r²SCAN's. DD-PBE0 is PBE0 with 1/ε∞ of exact exchange, here 0.23. A full shell with a wide gap was tested for a magnetic state only in r²SCAN. There is no spin–orbit coupling, and no thermal or zero-point term. A cell's highest filled and lowest empty Kohn–Sham levels are given where they lie at the guest, shifted for its images, which can put them outside the gap.", "cells": "The film is modelled by 5 periodic cells, with no surface, which were chosen from 12 for a low energy and a wide gap. Each was built from chosen groups, with no dangling bond, by Wooten, Winer and Weaire's bond switching on our own rough springs, at a chosen 2.35 g/cm³, so its chemistry is assumed, and a deposited film has more defects. The learned potential PET-MAD-S 1.6 then relaxed each, with or without a brief anneal, and kept whichever of 60 or more local disturbances lowered it, and r²SCAN+rVV10 relaxed it to zero stress. This record uses 2 of them. Once relaxed, the first has one twofold N.", "check_against_measurements": "This film and charge haven't been checked. In the method's main check, which it missed, singly charged ions' barriers in SiO₂ and As₂Se₃ were about a quarter too low. Six looser comparisons were from 56% too low to 31% too high, and four disputed or doubtful measurements were missed by factors of 2 to 9.", "known_errors": "Cells' barriers scatter by a median 21% of their mean. A missed chain leaves a barrier too high, and a missed site too low. Searched twice as hard from another seed, 11 barriers under 2.8 eV moved by a mean of 7% (37% at worst). Higher ones are usually too high: 11 moved by a mean of 12% (39% at worst), mostly downwards. The RPA, at r²SCAN's structures, differed from 113 full shells' barriers by a mean of 4%, and VASP's r²SCAN from 14 barriers by 1%. In cells four times as large, 9 barriers at charge +1 moved by a mean of 1.4%, and 3 other saddles weren't found again. Real films have rarer and deeper traps, and other defects, than a few small cells do.", "film_alone": {"atoms_in_a_cell": {"Si": 46, "N": 32, "C": 26, "H": 28}, "density_g_per_cm3": 2.51, "r²SCAN_permittivity_at_Γ_as_a_median_of_three_cells": {"static": 7.48, "optical": 4.29}, "gap_at_Γ_eV": {"r²SCAN": 3.16, "r²SCAN+rVV10": 3.14, "PBEsol": 2.68, "HSE06": 3.91, "DD-PBE0": 4.5}, "flaws_summed_over_these_cells": {"N with 2 bonds": 1, "C with 5 bonds": 1, "Si with 5 bonds": 1, "N with 4 bonds": 1}}, "definitions": "A cell's barrier is the highest top on the lowest chain of hops found that takes the guest from its lowest site to a site at least 10 Å away, and counts from the lowest site. The search, in r²SCAN, pulled the guest from the low sites in many directions, ran elastic bands between some of them, converged the saddles that mattered, and relaxed to both sides of each. The other methods were run only at the first site and r²SCAN's one or two highest tops, so they can miss their own highest. It's that atom's own barrier, with no field and no other defect. The charge is the whole cell's, and the barrier has no correction for its images. The film's strain energy is that of its atoms as they stand, with the guest taken away, over the untouched film. Its lasting change compares the last site with the first, each emptied and relaxed. Two of the film's atoms count as bonded up to 0.33 Å over their covalent radii's sum, unless both are Si, Ge, B or P and they share two or more N, O or C neighbours. A bond is listed as broken or made only if their distance also changes by over 0.5 Å, and a metal's contacts with metals, Si or Ge aren't listed.", "this_charge's_mean_energy_over_the_stablest_at_mid-gap_eV": {"r²SCAN": 0.0, "HSE06": 0.0}, "mean_barrier_eV": {"r²SCAN": 4.37, "r²SCAN+rVV10": 4.36, "PBEsol": 4.07, "HSE06": 4.43, "DD-PBE0": 4.42}, "methods_spread_percent_of_r²SCAN's": 8, "methods_agree_on_the_cells'_order": true, "rates": {"about": "log₁₀ of the rate a second of such a move, from each method's mean barrier, with an assumed prefactor of 10¹³ a second, no field, and the film and the charge unchanged. An error of 0.2 eV is 1.5 powers of ten at 400 °C.", "100 °C": {"r²SCAN": -46.0, "r²SCAN+rVV10": -45.9, "PBEsol": -42.0, "HSE06": -46.8, "DD-PBE0": -46.7, "r²SCAN's_slowest_and_fastest_cells": [-52.4, -39.8]}, "400 °C": {"r²SCAN": -19.7, "r²SCAN+rVV10": -19.6, "PBEsol": -17.5, "HSE06": -20.2, "DD-PBE0": -20.1, "r²SCAN's_slowest_and_fastest_cells": [-23.2, -16.2]}}, "by_cell": {"cell 1": {"search": "656 pulls (293 of them drawing together atoms of the film that had lost a bond) and 16 bands met 322 sites and 46 converged saddles, in 29,892 force calls, of which the last 7,464 gained little or nothing.", "barrier_eV": {"r²SCAN": 4.84, "r²SCAN+rVV10": 4.83, "PBEsol": 4.36, "HSE06": 5.04, "DD-PBE0": 5.02}, "r²SCAN": {"lowest_site": {"film's_bonds_changed": {"broken": {"Si–C": 5, "Si–N": 4, "Si–H": 1}, "made": {"Si–C": 3, "Si–Si": 1, "Si–N": 3, "Si–H": 1}}, "neighbours_Å": "N 2.05, N 2.08, C 2.20, N 2.46, Si 2.92", "cell's_moment_μB": 0, "film's_strain_energy_eV": 6.25, "atoms_within_3.6_Å_of_the_guest_xyz": "N -0.16 -0.87 -1.84; N 0.89 -1.40 1.26; C -1.27 1.70 -0.57; H -0.69 2.21 0.22; N -1.74 -0.59 1.63; H 1.75 -1.85 0.98; H -2.55 -0.59 1.01; Si 2.23 1.61 0.97; Si -1.89 -1.30 -1.88; H -2.08 -2.03 -0.59; Si -0.24 2.14 -2.13; Si 0.78 -0.95 2.89; N -0.05 0.69 3.15; H 2.53 -0.30 -2.13; Si -1.78 0.92 2.69; N 1.44 1.93 -2.55; H 2.65 -1.87 -1.44; Si 0.87 -1.42 -3.16"}, "highest_top": {"distance_from_the_lowest_site_Å": 0.5, "film's_bonds_changed_since_then": {"broken": {"Si–N": 1}, "made": {"Si–C": 1}}, "neighbours_Å": "C 2.08, N 2.08, N 2.11, N 2.27", "guest's_Bader_charge_e": 2.27, "cell's_moment_μB": 0, "film's_strain_energy_eV": 9.38, "atoms_within_3.6_Å_of_the_guest_xyz": "C -0.79 1.87 -0.43; N 0.22 -1.02 -1.80; N 1.24 -1.14 1.28; N -1.37 -0.35 1.77; H -0.11 2.26 0.34; Si -1.22 -1.83 -1.28; H -2.26 -0.34 1.27; H 2.14 -1.32 0.86; H -2.21 0.10 -2.03; Si 0.38 2.28 -2.00; Si 1.26 -0.65 2.89; Si -1.30 1.20 2.81; N 2.00 1.99 -1.84; N 0.42 0.95 3.26"}, "hops": [{"top_eV": 4.84, "top_is": "the highest point of a pull or a band, as no saddle converged", "neighbours_at_the_top_Å": "C 2.08, N 2.08, N 2.11, N 2.27", "next_site_eV": 2.74, "neighbours_there_Å": "N 2.05, N 2.09, N 2.16, H 2.20, H 2.30, Si 2.66", "guest_moves_Å": 1.7, "film's_largest_move_Å": 2.0, "lesser_sites_passed": 2}, {"top_eV": 4.45, "top_is": "the highest point of a pull or a band, as no saddle converged", "neighbours_at_the_top_Å": "N 1.98, H 2.17, N 2.21, H 2.34, H 2.39, Si 2.39, Si 2.74", "next_site_eV": 2.65, "neighbours_there_Å": "N 2.00, N 2.19, H 2.19, H 2.35, C 2.37, N 2.50, Si 2.57", "guest_moves_Å": 0.4, "film's_largest_move_Å": 1.6, "lesser_sites_passed": 2}, {"top_eV": 3.91, "neighbours_at_the_top_Å": "N 2.07, N 2.15, H 2.17, C 2.36, H 2.47, Si 2.57, N 2.63, N 2.85", "next_site_eV": 1.07, "neighbours_there_Å": "N 1.96, N 2.00, N 2.52, H 2.57, Si 2.64", "guest_moves_Å": 1.7, "film's_largest_move_Å": 1.4, "lesser_sites_passed": 2}, {"top_eV": 2.66, "neighbours_at_the_top_Å": "N 1.91, N 1.96, H 2.45, N 2.55, H 2.57, H 2.62", "next_site_eV": 0.8, "neighbours_there_Å": "N 1.94, N 1.98, H 2.57, Si 2.59", "guest_moves_Å": 1.5, "film's_largest_move_Å": 1.2, "lesser_sites_passed": 1}, {"top_eV": 4.81, "neighbours_at_the_top_Å": "N 2.14, N 2.22, N 2.26, N 2.75", "next_site_eV": 2.96, "neighbours_there_Å": "N 2.07, H 2.38, N 2.41, N 2.47, Si 2.57, N 2.60, N 2.67, N 2.70", "guest_moves_Å": 5.3, "film's_largest_move_Å": 1.6, "lesser_sites_passed": 9}, {"top_eV": 4.35, "neighbours_at_the_top_Å": "N 2.14, C 2.18, N 2.32, N 2.44, N 2.46, Si 2.51, Si 2.73", "next_site_eV": 4.29, "neighbours_there_Å": "N 2.18, C 2.19, N 2.34, N 2.46, N 2.49, Si 2.53, Si 2.58, C 2.88", "guest_moves_Å": 1.3, "film's_largest_move_Å": 1.3}], "film's_bonds_changed_at_the_end": {"broken": {"Si–C": 5, "Si–N": 3, "Si–Si": 1, "Si–H": 1}, "made": {"Si–N": 4, "Si–C": 4, "Si–Si": 1, "Si–H": 1}}, "lasting_change_in_the_film_eV": 2.58}}, "cell 2": {"search": "6 paths that a learned potential proposed, 647 pulls (268 of them drawing together atoms of the film that had lost a bond) and 23 bands met 337 sites and 75 converged saddles, in 31,800 force calls, of which the last 5,434 gained little or nothing.", "barrier_eV": {"r²SCAN": 3.91, "r²SCAN+rVV10": 3.88, "PBEsol": 3.77, "HSE06": 3.83, "DD-PBE0": 3.81}, "r²SCAN": {"lowest_site": {"film's_bonds_changed": {"broken": {"Si–N": 3, "N–H": 1, "C–H": 1}, "made": {"Si–H": 2, "Si–N": 1}}, "neighbours_Å": "H 1.88, N 2.07, N 2.12, H 2.17, C 2.21, H 2.59", "guest's_Bader_charge_e": 2.32, "cell's_moment_μB": 0, "lowest_empty_level": {"over_the_film's_valence_edge_eV": 2.78, "share_on_the_guest": 0.4}, "film's_strain_energy_eV": 6.84, "atoms_within_3.6_Å_of_the_guest_xyz": "H 1.60 0.29 0.93; N -0.51 -1.84 0.80; N 0.61 -0.64 -1.92; H 1.16 1.58 -0.93; C -0.79 1.98 0.56; H 0.13 1.98 1.18; H -1.95 0.28 -1.68; Si 1.16 0.98 -2.31; C 0.13 -0.11 3.04; H 2.92 0.91 -0.42; Si 1.90 -0.26 2.43; Si 0.51 -3.06 0.00; Si -0.89 -1.63 2.54; N 2.19 -2.51 -0.13; C -2.65 1.12 -1.88; Si -2.32 2.19 1.57; N -0.16 1.95 -2.99"}, "highest_top": {"distance_from_the_lowest_site_Å": 6.2, "film's_bonds_changed_since_then": {"broken": {"Si–H": 2, "Si–C": 2}, "made": {"Si–N": 1, "Si–C": 1, "N–H": 1}}, "neighbours_Å": "H 1.84, N 2.27, Si 2.46, N 2.48, C 2.76, N 2.90", "guest's_Bader_charge_e": 1.98, "cell's_moment_μB": 0, "lowest_empty_level": {"over_the_film's_valence_edge_eV": 1.43, "share_on_the_guest": 0.62}, "film's_strain_energy_eV": 5.41, "atoms_within_3.6_Å_of_the_guest_xyz": "H -0.06 1.59 -0.94; N -0.84 -0.46 2.06; Si 1.00 -2.01 -0.99; N -0.44 -2.44 0.16; C 2.46 -1.23 -0.17; Si -0.30 -2.16 1.87; N -2.88 0.25 0.18; H -1.38 1.74 -2.22; Si -2.72 -0.20 1.91; H -1.28 2.35 2.14; Si -0.11 0.61 3.41; H 2.97 1.64 -0.84"}, "hops": [{"top_eV": 3.66, "top_is": "the highest point of a pull or a band, as no saddle converged", "neighbours_at_the_top_Å": "H 1.75, H 2.00, N 2.09, H 2.17, N 2.20, C 2.88", "next_site_eV": 0.57, "neighbours_there_Å": "H 2.10, H 2.13, N 2.14, N 2.18, N 2.20, Si 2.55, C 2.84", "guest_moves_Å": 1.5, "film's_largest_move_Å": 3.9}, {"top_eV": 2.21, "neighbours_at_the_top_Å": "H 1.78, H 1.93, H 2.10, N 2.13, N 2.25, C 2.89, N 2.98", "next_site_eV": 0.6, "neighbours_there_Å": "H 1.81, N 2.04, N 2.09, H 2.27, C 2.31", "guest_moves_Å": 2.1, "film's_largest_move_Å": 2.8, "lesser_sites_passed": 2}, {"top_eV": 2.9, "neighbours_at_the_top_Å": "H 1.82, N 2.01, N 2.18, C 2.36, C 2.61", "next_site_eV": 0.26, "neighbours_there_Å": "H 1.86, N 2.06, N 2.16, C 2.26, C 2.51, C 2.55", "guest_moves_Å": 3.4, "film's_largest_move_Å": 2.4, "lesser_sites_passed": 7}, {"top_eV": 3.91, "neighbours_at_the_top_Å": "H 1.84, N 2.27, Si 2.46, N 2.48, C 2.76, N 2.90", "next_site_eV": 0.97, "neighbours_there_Å": "N 1.93, N 2.17, N 2.19, Si 2.54, N 2.56", "guest_moves_Å": 7.3, "film's_largest_move_Å": 2.7, "lesser_sites_passed": 9}, {"top_eV": 2.98, "neighbours_at_the_top_Å": "N 1.95, N 2.25, C 2.34, N 2.37, Si 2.40, N 2.57, Si 2.66, C 2.76", "next_site_eV": 0.22, "neighbours_there_Å": "N 1.96, N 2.17, N 2.32, C 2.37, Si 2.50, N 2.56, C 2.85", "guest_moves_Å": 1.8, "film's_largest_move_Å": 1.8, "lesser_sites_passed": 3}, {"top_eV": 1.68, "neighbours_at_the_top_Å": "N 1.99, N 2.12, C 2.20, H 2.21, Si 2.44", "next_site_eV": 1.46, "neighbours_there_Å": "N 2.00, H 2.10, N 2.16, C 2.19, C 2.19, Si 2.46, N 2.96", "guest_moves_Å": 1.6, "film's_largest_move_Å": 0.6}], "film's_bonds_changed_at_the_end": {"broken": {"Si–H": 1, "Si–C": 2, "Si–N": 2}, "made": {"Si–N": 3, "Si–C": 1, "N–H": 1}}, "lasting_change_in_the_film_eV": -1.71}}}, "doubts": ["Some of these results are doubtful; see the notes after them."], "notes_on_the_results": {"doubts": ["The highest top in cell 1 is the highest point of a pull or a band, as no saddle converged, so it's rough.", "At the lowest site in cell 1, the guest binds to or undoes a flaw of the cell's own (C with 5 bonds, N with 2 bonds), which may hold some of the charge, and may be rarer in a real film.", "In cell 1 the guest leaves the film damaged, so a lower way probably exists, which may be a collective one.", "At the lowest site in cell 2, the guest binds to or undoes a flaw of the cell's own (N with 4 bonds, Si with 5 bonds), which may hold some of the charge, and may be rarer in a real film."]}, "run_times": ["further relaxations at one charge, in r²SCAN at the searches' cutoff, in our DFT code, 2 runs (133 atoms): 78 to 87 s each on one H100.", "a stretch of the search for hops, in r²SCAN at the searches' cutoff, in our DFT code, 5 runs (133 atoms): 357 to 3,256 s each on one H100.", "searches for saddles and their ends with a learned potential, and not DFT, 4 runs (133 atoms): 607 to 830 s each on one shared H100.", "single points in r²SCAN, with the search for lower states, in our DFT code, 8 runs (132 to 133 atoms): 119 to 833 s each on 8 vCPUs (AMD EPYC 9755).", "single points in r²SCAN, then r²SCAN+rVV10, then PBEsol, with the search for lower states, in our DFT code, 5 runs (133 atoms): 158 to 449 s each on 8 vCPUs (AMD EPYC 9755).", "single points in HSE06, then DD-PBE0, with the search for lower states, in our DFT code, 5 runs (133 atoms): 28 to 46 s each on one H100.", "relaxations of the film with the guest taken out, in r²SCAN at the searches' cutoff, in our DFT code, 2 runs (132 atoms): 334 to 353 s each on 4 vCPUs (AMD EPYC 9755).", "saddles from proposed paths, in r²SCAN at the searches' cutoff, in our DFT code (133 atoms): 221 s on one H100.", "bands that could complete a lower chain, in r²SCAN at the searches' cutoff, in our DFT code (133 atoms): 46 s on one H100."]}